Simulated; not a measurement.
{"formula": "Mg3Bi2", "space_group": "P-3m1", "property": "point defect", "of": {"defect": "interstitial Li"}, "method": {"name": "HSE06 supercell at one k-point, with the atoms held where r²SCAN+rVV10 left them after a search in PBEsol, and corrected for its size", "program": "VASP 6.6.1, with our DFT code for the band gap and the permittivities, and pydefect 0.10.1 for the correction"}, "notes": ["Charges from +1 to −1 were calculated, in a supercell of 50 atoms whose images lie 10.9 Å apart. There, at one mean-value k-point, away from Γ, VASP relaxed eight defect structures with PBEsol, and then, with r²SCAN+rVV10, the best at each charge that the defect held. A relaxation stops, often at its first step in the second functional, once it is predicted to gain under 4 meV more in the first or 8 meV in the second, and that gain is counted. One that runs out of steps may have up to 50 meV left. The size correction (after Kumagai and Oba) uses a static permittivity of 27 to 31 by axis, from our DFT code's perturbation theory with r²SCAN. That functional gives this crystal a direct gap of only 0.47 eV, so the permittivity is a rough one, from a coarse k-mesh that avoids the points of high symmetry.", "Only its likeliest places were calculated, so a lower one may have been missed. Only the nearest neighbours are listed, so longer bonds may be left out.", "A shallow level's depth isn't the hybrid's own, since the model takes its mass and permittivity from the study in r²SCAN.", "The remaining notes are on the crystal's structure and ground state.", "Without spin–orbit coupling, the gap in r²SCAN+rVV10 of a compound of Pb, Bi or Po can be far wider than the real one, as it is in PbTe and Bi₂Te₃.", "With spin–orbit coupling a gap in r²SCAN+rVV10 is usually too narrow, so it needn't be nearer the real one than the gap without."], "caution": "Some of these results are doubtful; see the notes after them.", "values": {"host_band_gap_eV": 0.24, "stable_charges": [1, 0], "transition_levels": [{"charges": "+1/0", "above_valence_band_eV": 0.24, "below_conduction_band_eV": 0.0, "kind": "shallow donor"}]}, "structure": {"cell": {"a": 4.647, "c": 7.373}, "sites": [["Mg", "1a", 0, 0, 0], ["Mg", "2d", "1/3", "2/3", 0.3711], ["Bi", "2d", "1/3", "2/3", 0.7773]], "relaxed_in": "r²SCAN+rVV10", "starting_structure": "a calculated one from the Materials Project"}, "ground_state": {"method": "r²SCAN+rVV10", "program": "our DFT code", "energy_above_hull_meV_per_atom": 0, "magnetic_order": "none"}, "notes_on_the_results": {"notes": ["VASP then ran HSE06 on two of the defect's structures and on the perfect cell, with the atoms held. Those are the states that were stable in r²SCAN or might become so, and the hybrid hasn't tested any other charge. The valence-band top is the perfect cell's highest level, moved by r²SCAN's step from its k-point to the true top, and the gap of 0.2 eV is HSE06's by our DFT code. Spin–orbit coupling is left out, and may narrow that gap by up to about 1 eV.", "As the Fermi level rises through the gap, the defect's charge goes from +1 to 0. (+1/0) is shallow: no deeper state of its electron was found, and a hydrogen-like model with a calculated band mass of 0.18 free-electron masses binds it by under 0.01 eV. No negative state was found to be stable in the gap.", "Counting from the valence-band top, the study from r²SCAN+rVV10's energies, in the same gap, has (+1/0) shallow, under 0.01 eV from the conduction-band bottom by a hydrogen-like model.", "At a charge of +1, it has 7 Mg at 2.90 to 3.46 Å and 4 Bi at 3.07 to 3.46 Å.", "In HSE06 some of the charge is in a band at a charge of 0, so that state is left out.", "These further numbers aren't settled. A state at a charge of 0 isn't counted, since some of the charge is in a band. If it is counted, then by HSE06's own states, at +1 and 0, (+1/0) lies 0.03 eV inside the conduction band. The energy of so spread an electron depends on the cell. At its one k-point, the perfect crystal's lowest empty level lies 0.23 eV above the conduction-band bottom, and the electron gains up to 0.09 eV by exchange with itself.", "The remaining notes are on the crystal's structure and ground state.", "Spin–orbit coupling takes the ground state's density of states at the Fermi level from 0.00 to 0.03 per eV per atom."], "on_the_method": {"known_error": "This sort of defect wasn't checked systematically, but donors' levels deeper than 0.1 eV were 0.3 eV from measured ones on average, and anion vacancies' 0.5 eV."}}, "run_times": {"this_property": ["Our DFT code, r²SCAN single point, 2 runs (5 atoms): 4 s (75 k-points) and 11 s (320 k-points) on 4 vCPUs (Intel Xeon).", "Our DFT code, r²SCAN single point with band energies, 4 runs (5 atoms, 240 k-points): from 4 s (bands at 4 k-points) to 10 s (bands at 118 k-points) on 4 vCPUs, summing to 24 s.", "Our DFT code, HSE06 single point with band energies, 4 runs (5 atoms, 144 k-points): from 16 s (bands at 2 k-points) to 49 s (bands at 4 k-points) on 16 vCPUs, summing to 2.3 min.", "Our DFT code, r²SCAN single point with band energies (5 atoms, 196 k-points, bands at 4 k-points): 6 s on 4 vCPUs (Intel Xeon).", "Our DFT code, r²SCAN DFPT permittivity and Born charges with their ground state (5 atoms, 75 k-points): 2.3 min on 4 vCPUs (Intel Xeon).", "Our DFT code, r²SCAN DFPT Γ-point phonons with their ground state (5 atoms, 75 k-points): 4.1 min on 4 vCPUs (Intel Xeon).", "pydefect, finite-size charge corrections, 9 runs: 2 to 3 s each on 4 vCPUs, summing to 23 s.", "Its runs, timed or not, include those on the perfect crystal, and the semilocal search for the defect's structures."]}}